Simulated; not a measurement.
{"formula": "Ag2GaAlO4", "space_group": "P-3m1", "property": "lattice thermal conductivity", "of": {"temperature_K": 600}, "method": {"name": "the phonons' Boltzmann equation with three-phonon, four-phonon and isotope scattering, and wave-like tunnelling between branches, on forces from r²SCAN", "program": "The DFT code, phono3py 4.13 and FourPhonon 1.3, with our own scripts for the force constants", "known_error": "In our test of r²SCAN near 300 K on 44 crystals that are bonded in three dimensions, it lay typically 13% above single crystals' measured values and 50% above polycrystals', and one in ten was off by a factor of 2."}, "notes": ["Ga and Al are ordered here on sites with like surroundings, over which a real sample may mix them at random. The conductivity is the ordered model's. Scattering by disorder is left out, so the disordered alloy's may be several times lower, above all where it mixes unlike masses.", "The conductivity is a mean over directions, for the perfect lattice as it is at 0 K, whether or not that survives to this temperature.", "The force constants were fitted to the forces in 108 randomly displaced supercells, with Born charges found by perturbation theory with r²SCAN.", "The strongest bonds set the cubic forces' share, which says little of a loosely held atom.", "The carriers' medians are weighted by the heat that each mode carries, and that of the free path needn't be the product of the other two. These medians follow whichever modes still carry the heat, so more scattering can raise them.", "Branches are counted from the lowest at each wavevector.", "The phonons' mesh has 1,445 wavevectors, and a listed mode's share of the heat is that of all its equivalent wavevectors together. The modes nearest Γ also stand for the longer waves that the mesh misses, so their shares, and those of the lowest frequencies, depend on the mesh. The four-phonon rates are sampled at random, so the lifetime and share of a mode that is scattered mostly that way can be far off.", "Tunnelling between branches is in the conductivity, and is left out of the shares of the heat and of the medians.", "The grains' walls are taken to scatter every phonon. The values by axis within one grain have the bulk crystal's tunnelling.", "An element's sites are numbered in the order in which the structure lists them.", "Wavevectors q are in the reciprocal axes of the conventional cell.", "The remaining notes are on the crystal's structure and ground state.", "r²SCAN puts Cu's and Ag's filled d levels too high, so such a compound's gap is typically 0.8 to 1.5 eV too narrow, and can close."], "structure": {"cell": {"a": 2.931, "c": 12.349}, "sites": [["Ag", "2d", "1/3", "2/3", 0.253], ["Ga", "1a", 0, 0, 0], ["Al", "1b", 0, 0, 0.5], ["O", "2d", "1/3", "2/3", 0.0827], ["O", "2d", "1/3", "2/3", 0.4238]], "relaxed_in": "r²SCAN", "starting_structure": "a calculated one from the Open Quantum Materials Database"}, "values": {"conductivity_W_per_m_K": 12, "conductivity_by_axis_W_per_m_K": {"a": 12, "b": 12, "c": 11}, "isotopically_pure_conductivity_W_per_m_K": 12, "conductivity_in_100_nm_grains_W_per_m_K": 9.3, "conductivity_by_axis_within_one_100_nm_grain_W_per_m_K": {"a": 10, "b": 10, "c": 7.3}, "frequency_below_which_heat_is_carried_in_100_nm_grains_cm-1": {"50%": 129, "90%": 369}, "percent_of_heat_by_the_lowest_three_branches_in_100_nm_grains": 22, "lattice_thermal_diffusivity_mm2_per_s": 3.5, "isochoric_heat_capacity_MJ_per_m3_K": 3.35, "heat_carriers": {"median_free_path_nm": 16, "median_speed_km_per_s": 4.0, "median_lifetime_ps": 4.2, "percent_of_heat_capacity_that_carries_half_the_heat": 3.4}, "frequency_below_which_heat_is_carried_cm-1": {"50%": 112, "90%": 345}, "percent_of_heat_by_frequency_cm-1": {"0 to 50": 16, "50 to 100": 28, "100 to 150": 20, "150 to 200": 11, "200 to 250": 7, "250 to 300": 5, "300 to 350": 4, "350 to 400": 4, "400 to 450": 2, "over 450": 4}, "percent_of_heat_by_branch": {"1": 10, "2": 9, "3": 7, "4": 6, "5": 8, "6": 10, "7 to 24": 50}, "modes_that_carry_the_most_heat": [{"branch": 5, "at": "q = (0, 0, 1/5)", "equivalent_wavevectors": 2, "frequency_cm-1": 45, "speed_km_per_s": 8.3, "lifetime_ps": 44, "percent_of_heat": 2.3}, {"branch": 1, "at": "q = (1/17, 0, 0)", "equivalent_wavevectors": 6, "frequency_cm-1": 12, "speed_km_per_s": 1.8, "lifetime_ps": 170, "percent_of_heat": 1.9}, {"branch": 2, "at": "q = (1/17, 1/17, 1/5)", "equivalent_wavevectors": 12, "frequency_cm-1": 47, "speed_km_per_s": 5.8, "lifetime_ps": 12, "percent_of_heat": 1.7}, {"branch": 6, "at": "q = (1/17, 1/17, 2/5)", "equivalent_wavevectors": 12, "frequency_cm-1": 90, "speed_km_per_s": 5.9, "lifetime_ps": 11, "percent_of_heat": 1.4}, {"branch": 7, "at": "q = (0, 1/17, 2/5)", "equivalent_wavevectors": 6, "frequency_cm-1": 90, "speed_km_per_s": 6.8, "lifetime_ps": 11, "percent_of_heat": 1.0}, {"branch": 7, "at": "q = (1/17, 0, 2/5)", "equivalent_wavevectors": 6, "frequency_cm-1": 90, "speed_km_per_s": 6.5, "lifetime_ps": 12, "percent_of_heat": 1.0}, {"branch": 4, "at": "q = (1/17, 0, 1/5)", "equivalent_wavevectors": 6, "frequency_cm-1": 51, "speed_km_per_s": 5.2, "lifetime_ps": 13, "percent_of_heat": 1.0}, {"branch": 1, "at": "q = (1/17, 2/17, 1/5)", "equivalent_wavevectors": 12, "frequency_cm-1": 56, "speed_km_per_s": 4.9, "lifetime_ps": 9.8, "percent_of_heat": 0.9}], "heat_capacity_weighted_anharmonic_linewidth_percent_of_frequency": 2.8, "cubic_forces_at_classical_thermal_displacements_percent_of_harmonic": 23, "four_phonon_percent_of_heat_carrying_phonons_scattering": 17, "tunnelling_percent_of_conductivity": 4}, "ground_state": {"method": "r²SCAN", "program": "dft", "energy_above_hull_meV_per_atom": 8, "magnetic_order": "none"}, "notes_on_the_results": {"notes": ["The conductivity would be 43% higher without four-phonon scattering, and 3% lower in the relaxation-time approximation. The rise without four-phonon scattering is more than those collisions' share suggests, partly since it rests on modes with little other scattering, which are sampled coarsely.", "Our own correction for the longest sound waves, which phono3py's mesh samples poorly, gives 4% of the conductivity.", "Tunnelling isn't calculated again for the mean values without four-phonon scattering, with one isotope of each element and in grains, but is held at 0.44 W/(m K).", "By the fitted force constants, the lowest optical mode at Γ is 40 cm⁻¹, moving the atoms mostly perpendicular to c, with 41% of its kinetic energy on Ga, 38% on O (20% on O2 and 17% on O1) and 18% on Al; and the lowest mode of the waves that double the cell, at A, is 20 cm⁻¹, moving the atoms mostly perpendicular to c, with 42% of its kinetic energy on Ga, 38% on Ag and 19% on O (19% on O1). Under 40 cm⁻¹ the fit can be off by tens of cm⁻¹, and can hide a weak instability.", "A separate calculation of its harmonic spectrum, by frozen waves, found no imaginary mode at its own wavevectors."]}, "run_times": {"this_property": ["Drawing of randomly displaced supercells: 1 s on 4 vCPUs (AMD EPYC).", "r²SCAN single point, 56 runs: from 10 s (24 atoms, 50 k-points) to 18 s (40 atoms, 24 k-points) on 16 vCPUs (AMD EPYC), summing to 14 min.", "r²SCAN single point, 56 runs: from 14 s (24 atoms, 36 k-points) to 48 s (32 atoms, 24 k-points) on 4 vCPUs (AMD EPYC), summing to 24 min.", "r²SCAN DFPT permittivity and Born charges with their ground state (8 atoms, 225 k-points, further k-points of its own for the field's response): 8 s on 16 vCPUs (AMD EPYC).", "phono3py and FourPhonon, phonon Boltzmann transport with three-phonon scattering and randomly sampled four-phonon processes, after a fit of force constants to given forces (8 atoms, 1,445 three-phonon q-points): 6.8 min on 16 vCPUs (AMD EPYC).", "Together these used 7.1 vCPU-hours."]}}